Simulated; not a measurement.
{"formula": "Ni3Te2", "space_group": "P2_1/m", "property": "optical response and colour of a metal", "method": {"name": "r²SCAN", "program": "dft", "known_error": "In our tests on 21 metals, its reflectance near 633 nm missed the measured one by 4 percentage points in the median, but by 19 to 28 in copper, TiN and AuAl₂, and in an earlier test by 38 in VN."}, "notes": ["The spectrum is that of independent particles, without local fields or spin–orbit coupling. The free electrons' damping isn't calculated, but taken as 0.1 eV. The transitions between bands are smeared by 0.1 eV, and their lifetimes, which would smooth peaks and dips, are left out.", "A reflectance is a flat surface's at normal incidence, and the colour is that of its mirror reflection in daylight. They and ε are means over polarisations. The film is free-standing and has that mean ε, and the sunlight is AM1.5G. The sphere is far smaller than the wavelength, and a value for a range is a mean over photon energy.", "The lowest plasmon is taken as the first energy at which ε₁ rises through zero with an ε₂ under 2, or under 5 if that zero is sharp. The strongest peak of energy loss can lie far higher. Over 8 eV ε₁ often grazes zero, so the plasmon can be many eV wide, and another zero could have counted. Its energy hasn't been tested against measurement.", "The remaining notes are on the crystal's structure and ground state.", "A real form can lie above another if it is made at high pressure or temperature. DFT can also misrank two forms, as r²SCAN puts rutile above anatase, and hcp Co above bcc."], "structure": {"cell": {"a": 6.075, "b": 3.787, "c": 7.534, "beta": 91.09}, "sites": [["Ni", "2e", 0.0096, 0.25, 0.3723], ["Ni", "2e", 0.2891, 0.25, 0.6338], ["Ni", "2e", 0.9915, 0.25, 0.8743], ["Te", "2e", 0.714, 0.25, 0.6169], ["Te", "2e", 0.7265, 0.25, 0.1221]], "relaxed_in": "r²SCAN", "starting_structure": "a measured one from the Crystallography Open Database"}, "values": {"unscreened_plasma_energy_of_free_electrons_eV": 3.16, "least_unscreened_plasma_energy_over_polarisations_eV": 2.49, "polarisation_of_plasmon_and_onset": "in the direction in which the crystal conducts best", "lowest_plasmon_eV": 17.21, "interband_onset_eV": null, "reflectance_percent": {"450 nm": 37, "550 nm": 43, "633 nm": 55, "650 nm": 57}, "permittivity_at_633_nm": {"ε1": -4.9, "ε2": 11}, "interband_ε2": {"0.5 eV": 80, "0.75 eV": 42, "1 eV": 31, "1.25 eV": 24, "1.5 eV": 21, "2 eV": 9.9, "3 eV": 8.6, "5 eV": 7.6}, "plasmonic_quality_−ε1/ε2_at_633_nm": 0.47, "colour_CIELAB": {"L*": 73, "a*": 6, "b*": 9, "C*": 11}, "sunlight_absorbed_by_an_opaque_piece_percent": 44, "daylight_through_a_10_nm_film_percent": 43, "width_of_hyperbolic_range_eV": 0.0, "absorption_of_a_small_sphere_in_water_um2_per_um3": {"400 to 700 nm": 24, "700 to 1350 nm": 6.5}, "mean_interband_ε2_from_800_to_2500_nm": 35}, "ground_state": {"method": "r²SCAN", "program": "dft", "energy_above_hull_meV_per_atom": 13, "magnetic_order": "none"}, "notes_on_the_results": {"notes": ["The DFT code found the electrons' ground state again for the spectrum, with its own PAW datasets, at the structure that an earlier build had relaxed. The spectrum's ε₁ includes, at each photon energy, the part from the empty bands above those that are summed, and from the atoms' cores where their datasets allow that.", "The free electrons' plasma energy is 3.16 eV (3.6 along b, 3.3 nearly perpendicular to the bc plane and 2.5 at 6° from c). The plasmon is given for light polarised in the direction in which the crystal conducts best. That polarisation's ε₁ first rises through zero at 2.58 eV, but with an ε₂ of 8.3 that is too damped to count as a plasmon. The lowest zero that is sharp, or has little loss, is the plasmon at 17.21 eV.", "Up to 8 eV, the mean ε₂ of the transitions between bands has a local peak of 8.8 at 4.6 eV. For light polarised in the direction in which the crystal conducts best, the ε₂ of the transitions between bands is already over 1 at 0.3 eV, the lowest energy that is looked at, so no onset is given. A clear window, in which it stays under 1 just above the plasmon, is looked for only where the plasmon lies under 5 eV.", "At 633 nm, by axis, ε is −6.5 + 11i along b, −5.8 + 10i at 21° from c and −2.5 + 10i at 22° from a. Depending on the polarisation, the reflectance runs from 48 to 59%, a contrast of 11 points.", "The absorption of a small sphere of it in water has no strong, clear peak between 0.5 and 5 eV, but rises to 55 μm² per μm³ by 5 eV. The sphere's plasmon needs ε₁ near −3.5 and a small ε₂.", "From 7.44 eV to 8 eV, the highest that is looked at, ε₁ is negative for one polarisation and positive for another, and that is the widest of several such stretches. But to count as hyperbolic it has to be larger in size than ε₂ in both, and no such range is 0.05 eV wide. Within that stretch it comes nearest at 7.54 eV, where ε is −0.72 + 9.6i along a and 0.51 + 7.0i along c.", "The remaining notes are on the crystal's structure and ground state.", "The crystal lies 13 meV per atom above another structure of this formula, one built by analogy with a form of Ni₃Se₂, in space group R32."]}, "run_times": {"this_property": ["r²SCAN single point with independent-particle optics (10 atoms, 320 k-points, 84 empty bands, k·p interpolation between 160 of the k-points): 84 s on 16 vCPUs (Intel Xeon)."]}}